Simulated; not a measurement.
{"formula": "AuGaCl5", "space_group": "C2/c", "property": "plasma frequency and Fermi velocity", "method": {"name": "r²SCAN+rVV10", "program": "The DFT code and BoltzTraP2 26.3.1", "known_error": "In our tests on 28 metals, its plasma frequencies missed the measured ones by 13% in the median and were mostly too high, most of all in the magnets Fe and FeSn, at 1.7 and 2.6 times the measured."}, "caution": "Some of these results are doubtful; see the notes after them.", "values": {"plasma_frequency_eV": null, "rms_fermi_velocity_1e5_m_per_s": null, "resistivity_times_mean_free_path_1e-16_ohm_m2": null}, "structure": {"cell": {"a": 8.95, "b": 9.998, "c": 9.004, "beta": 113.62}, "sites": [["Au", "4c", 0.25, 0.25, 0], ["Ga", "4e", 0, 0.1914, 0.25], ["Cl", "4e", 0, 0.7204, 0.25], ["Cl", "8f", 0.1161, 0.3495, 0.1494], ["Cl", "8f", 0.1674, 0.0798, 0.448]], "relaxed_in": "r²SCAN+rVV10", "starting_structure": "a calculated one from the Alexandria database"}, "ground_state": {"method": "r²SCAN+rVV10", "program": "dft", "energy_above_hull_meV_per_atom": 35, "magnetic_order": "none"}, "notes_on_the_results": {"notes": ["The sums over the Fermi surface are at 300 K, without spin–orbit coupling. The plasma frequency is Drude's, unscreened. All electrons are taken to have one mean free path λ, which isn't calculated. Correlations that make electrons heavier are left out. The figures below failed a check, so they are only a guide, and aren't given as values.", "The plasma frequency is 2.77 eV along [101], 0.78 along [10−1] and 0.10 along b, with a root mean square of 1.66. The root-mean-square velocity is 5.96 × 10⁵ m/s. On their own k-mesh, these sums have 0.079 states per eV and atom at the Fermi level.", "The resistivity times λ is 44.2 × 10⁻¹⁶ Ω m² along [101], 395 along [10−1] and 15000 along b, with a harmonic mean of 119. A product of over 999 isn't given as a value, since it is only rough, and the k-mesh's noise can make it far too low.", "These figures aren't settled: between the two densest k-meshes that were used, the lowest, the middle and the highest plasma frequency differ by 0.07, 0.25 and 0.76 eV, and their root mean square by 28%.", "A plasma frequency under 0.2 eV may be mostly the k-mesh's noise.", "These figures fail our check of the slopes at some points, where the interpolated ones are about 20% too shallow.", "The remaining notes are on the crystal's structure and ground state.", "The ground state's bands, in r²SCAN+rVV10, touch or overlap only slightly, and that functional can close a real gap."]}, "run_times": {"this_property": ["r²SCAN+rVV10 single point with band energies, 23 runs (14 atoms, 64 k-points): from 22 s (bands at 70 k-points) to 68 s (bands at 1,096 k-points) on 16 vCPUs (Intel Xeon), summing to 17 min.", "BoltzTraP2, band interpolation and Boltzmann transport, 4 runs (14 atoms, 2 bands): from 2 s (70 irreducible k-points) to 6 s (1,268 irreducible k-points) on 4 vCPUs (Intel Xeon), summing to 14 s.", "BoltzTraP2, band interpolation and Boltzmann transport, 2 runs (14 atoms, 2 bands): 28 s (3,865 irreducible k-points) and 4.1 min (9,862 irreducible k-points) on 32 vCPUs.", "Together these used 7.1 vCPU-hours."]}}